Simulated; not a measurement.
{"formula": "HgVTeO6", "space_group": "C2/c", "property": "relaxed structure and formation energy", "method": {"name": "r²SCAN", "program": "dft", "known_error": "On oxides and halides in our tests, it missed measured formation enthalpies by 0.07 eV per atom and volumes by 1% on average. Its competing phases and elements may have used any of our builds. Put on one zero, their energies agreed within 0.13 meV per atom in nine of ten, but about one magnetic run in fifty ended in another state."}, "notes": ["A learned potential took the relaxation's first steps, and DFT finished it. No distortion of lower symmetry was looked for, except any that an order of spins or orbitals brings, so the crystal may be unstable against one.", "The values with spin–orbit coupling rest on a further run, with no atom moved and the spins started along c. All the others leave it out.", "The hull is built from a list of measured and predicted phases of these elements, in the same method. Most of those were relaxed by a learned potential and then loosely by DFT, which in a few left the potential's cell as it was.", "In our tests the cohesive energies of 22 transition metals missed by 0.4 eV per atom on average, and a compound carries its elements' errors in proportion.", "A label such as O1 counts that element's sites, in the structure's order.", "Our list of phases has no other structure of this formula, so none was compared.", "Its gap is called direct or indirect in the zone of the magnetic cell, which is twice as large as the crystal's primitive cell and folds its bands.", "r²SCAN can choose the wrong magnetic order, or give one to a crystal that really has none."], "caution": "Some of these results are doubtful; see the notes after them.", "values": {"formation_energy_eV_per_atom": -1.45, "energy_above_hull_meV_per_atom": 28, "cohesive_energy_eV_per_atom": 4.17, "band_gap_eV": 0.94, "gap_is_direct": false, "least_direct_gap_eV": 0.99, "density_g_per_cm3": 6.6, "volume_Å3_per_atom": 13.29, "magnetic_order": "antiferromagnetic", "kind_of_order_is_decided_in_this_method": true, "net_moment_μB_per_formula_unit": 0.0, "formation_energy_with_spin_orbit_eV_per_atom": -1.44, "band_gap_with_spin_orbit_eV": 0.93, "dimensions_of_bonding": 3, "is_polar": false, "nearest_neighbours_Å": {"V–O": 1.85, "Te–O": 1.93, "Hg–O": 2.05}, "neighbours": {"Hg": "6 O (2 at 2.05, 2 at 2.70 and 2 at 2.80 Å, the nearest two 180° apart) [2 more O at 3.26 Å]", "V": "6 O (2 at 1.85, 2 at 1.87 and 2 at 2.11 Å) [VO₆ octahedron, uneven bonds, angles 76 to 101°]", "Te": "6 O (2 at 1.93 and 4 at 1.94 Å) [TeO₆ octahedron, angles 78 to 99°]", "O1": "1 V at 1.87 Å, 1 Te at 1.94 Å (V–O–Te 99°) and 1 Hg at 2.70 Å", "O2": "1 Te at 1.94 Å, 1 Hg at 2.05 Å and 1 V at 2.11 Å", "O3": "1 V at 1.85 Å, 1 Te at 1.93 Å (V–O–Te 108°) and 1 Hg at 2.80 Å"}, "shortest_distances_of_other_pairs_Å": {"Hg–V": 3.8}, "lowest_mixture_of_other_formulas": [{"formula": "HgV2O6", "space_group": "Pbca", "share_of_atoms": 0.429, "formation_energy_eV_per_atom": -2.052, "structure_is_from": "the Materials Project"}, {"formula": "HgTeO4", "space_group": "P2_1/c", "share_of_atoms": 0.286, "formation_energy_eV_per_atom": -0.825, "structure_is_by_analogy": true}, {"formula": "Te4O9", "space_group": "R-3", "share_of_atoms": 0.206, "formation_energy_eV_per_atom": -1.032, "structure_is_from": "the Materials Project"}, {"formula": "HgVO3", "space_group": "P-1", "share_of_atoms": 0.079, "formation_energy_eV_per_atom": -1.884, "structure_is_from": "the Materials Project"}], "energy_above_that_mixture_meV_per_atom": 28}, "structure": {"cell": {"a": 5.091, "b": 9.212, "c": 10.275, "beta": 96.82}, "sites": [["Hg", "4a", 0, 0, 0], ["V", "4e", 0, 0.3034, 0.25], ["Te", "4e", 0, 0.6184, 0.25], ["O", "8f", 0.0996, 0.4554, 0.1463], ["O", "8f", 0.1688, 0.144, 0.138], ["O", "8f", 0.1792, 0.2403, 0.6531]], "relaxed_in": "r²SCAN", "before_relaxation": {"source": "a calculated one from the Alexandria database", "space_group": "P-31c", "cell": {"a": 5.243, "c": 9.962}, "sites": [["Hg", "2b", 0, 0, 0], ["V", "2c", "1/3", "2/3", 0.25], ["Te", "2d", "2/3", "1/3", 0.25], ["O", "12i", 0.0014, 0.3796, 0.642]]}}, "notes_on_the_results": {"notes": ["The crystal's relaxation began in space group P-31c with 18 atoms in the primitive cell, and didn't keep that symmetry.", "Through its 6 O, Hg shares corners with 6 V and 6 Te. Through its 6 O, V shares edges with 3 Te, and corners with 6 Hg. Through its 6 O, Te shares edges with 3 V, and corners with 6 Hg.", "The formation energy is relative to solid Hg, bcc V, trigonal Te and O₂ molecules.", "Without a U, the gap in r²SCAN of a compound with moments on an open d shell can be several times too narrow."]}, "run_times": {"relaxation_and_ground_state": ["The learned potential PET-OMat, first guess at the structure, which DFT may not use (18 atoms): 14 s on 4 vCPUs (AMD EPYC).", "r²SCAN single point, 5 runs (18 atoms): from 14 s (108 k-points, light settings) to 32 s (96 k-points, spin-polarised, light settings) on 4 vCPUs (Intel Xeon), summing to 2.0 min.", "r²SCAN single point, 18 runs (spin-polarised): from 6 s (36 atoms, 48 k-points, light settings) to 29 s (36 atoms, 128 k-points) on 16 vCPUs (AMD EPYC), summing to 4.2 min.", "r²SCAN relaxation, 3 runs (spin-polarised): from 8 s (18 atoms, 108 k-points, 6 steps) to 40 s (36 atoms, 54 k-points, 12 steps) on 16 vCPUs, summing to 72 s.", "r²SCAN single point with band energies, 4 runs (36 atoms, spin-polarised): from 13 s (36 k-points, bands at 15 k-points) to 79 s (128 k-points, bands at 120 k-points) on 16 vCPUs, summing to 3.6 min.", "r²SCAN+SOC single point with band energies (36 atoms, 36 k-points, bands at 15 k-points): 54 s on 16 vCPUs (AMD EPYC).", "Together these used 2.8 vCPU-hours."]}}